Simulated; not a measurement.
{"formula": "NaAlSi2O6", "space_group": "C2/c", "property": "Raman spectrum", "method": {"name": "harmonic modes at Γ, from force constants, Born charges and Raman tensors by perturbation theory in r²SCAN, with Placzek's formula for a powder's areas at 532 nm and 300 K, off resonance", "program": "The DFT code, with our own scripts for the modes, their symmetries and their areas", "known_error": "In our tests on 40 insulators, half of 110 measured Raman lines were met within 1.4%, and nine in ten within 7%; the line of largest area was the one that is measured strongest in 8 of 10 crystals (whose spectra we took from memory), and no efficiency was set against a measured one."}, "notes": ["Strongest means of largest area. Widths aren't calculated, and a narrow line may stand taller.", "Only a few kinds of bond are examined in naming a mode's motion, so it may also stretch others.", "The remaining notes are on the crystal's structure and ground state.", "The gap in r²SCAN is typically 20 to 30% too narrow, by our tests."], "caution": "The crystal's structure or ground state is in some doubt; see the notes after the results.", "structure": {"cell": {"a": 9.431, "b": 8.562, "c": 5.228, "beta": 107.63}, "sites": [["Na", "4e", 0, 0.1995, 0.25], ["Al", "4e", 0, 0.5936, 0.25], ["Si", "8f", 0.2093, 0.0936, 0.7716], ["O", "8f", 0.1092, 0.4237, 0.1284], ["O", "8f", 0.1385, 0.2635, 0.7055], ["O", "8f", 0.1463, 0.0075, 0.9935]], "relaxed_in": "r²SCAN", "starting_structure": "a measured one from the Crystallography Open Database"}, "values": {"lines_allowed_by_symmetry": 30, "strongest_line_cm-1": 698, "strongest_line_percent_of_area": 25, "strongest_line_efficiency_1e-9_per_cm_per_sr": 16, "total_efficiency_1e-9_per_cm_per_sr": 66, "lines": [{"frequency_cm-1": 129, "symmetry": "Bg", "area_percent_of_strongest": "<1", "kinetic_energy_and_motion": "Na 86%"}, {"frequency_cm-1": 141, "symmetry": "Ag", "area_percent_of_strongest": 6, "kinetic_energy_and_motion": "O 74%, Si 19%"}, {"frequency_cm-1": 192, "symmetry": "Bg", "area_percent_of_strongest": 1, "kinetic_energy_and_motion": "O 62%, Si 25%"}, {"frequency_cm-1": 204, "symmetry": "Ag", "area_percent_of_strongest": 21, "kinetic_energy_and_motion": "O 65%, Si 34%"}, {"frequency_cm-1": 208, "symmetry": "Ag", "area_percent_of_strongest": 6, "kinetic_energy_and_motion": "Na 54%, O 26%, Si 20%"}, {"frequency_cm-1": 223, "symmetry": "Bg", "area_percent_of_strongest": 6, "kinetic_energy_and_motion": "Na 66%, O 26%"}, {"frequency_cm-1": 256, "symmetry": "Bg", "area_percent_of_strongest": 6, "kinetic_energy_and_motion": "O 35%, Al 34%, Na 19%"}, {"frequency_cm-1": 293, "symmetry": "Ag", "area_percent_of_strongest": 8, "kinetic_energy_and_motion": "O 30%, Na 25%, Al 25%"}, {"frequency_cm-1": 311, "symmetry": "Bg", "area_percent_of_strongest": 12, "kinetic_energy_and_motion": "O 85%"}, {"frequency_cm-1": 329, "symmetry": "Ag", "area_percent_of_strongest": 13, "kinetic_energy_and_motion": "O 37%, Al 34%, Si 17%"}, {"frequency_cm-1": 342, "symmetry": "Bg", "area_percent_of_strongest": "<1", "kinetic_energy_and_motion": "O 76%, Si 16%"}, {"frequency_cm-1": 366, "symmetry": "Bg", "area_percent_of_strongest": 2, "kinetic_energy_and_motion": "O 51%, Al 26%, Si 20%"}, {"frequency_cm-1": 374, "symmetry": "Ag", "area_percent_of_strongest": 57, "kinetic_energy_and_motion": "O 95%"}, {"frequency_cm-1": 386, "symmetry": "Ag", "area_percent_of_strongest": 15, "kinetic_energy_and_motion": "O 91%"}, {"frequency_cm-1": 390, "symmetry": "Bg", "area_percent_of_strongest": 4, "kinetic_energy_and_motion": "O 62%, Al 24%"}, {"frequency_cm-1": 418, "symmetry": "Bg", "area_percent_of_strongest": 5, "kinetic_energy_and_motion": "O 53%, Al 38%"}, {"frequency_cm-1": 437, "symmetry": "Ag", "area_percent_of_strongest": 17, "kinetic_energy_and_motion": "O 75%, Al 18%"}, {"frequency_cm-1": 523, "symmetry": "Ag", "area_percent_of_strongest": 12, "kinetic_energy_and_motion": "O 84%, Si 16%"}, {"frequency_cm-1": 526, "symmetry": "Bg", "area_percent_of_strongest": 3, "kinetic_energy_and_motion": "Al 42%, O 37%, Si 20%"}, {"frequency_cm-1": 558, "symmetry": "Bg", "area_percent_of_strongest": 1, "kinetic_energy_and_motion": "O 93%"}, {"frequency_cm-1": 575, "symmetry": "Ag", "area_percent_of_strongest": 8, "kinetic_energy_and_motion": "O 47%, Si 34%, Al 19%"}, {"frequency_cm-1": 589, "symmetry": "Bg", "area_percent_of_strongest": 2, "kinetic_energy_and_motion": "O 65%, Si 19%, Al 16%"}, {"frequency_cm-1": 698, "symmetry": "Ag", "area_percent_of_strongest": 100, "kinetic_energy_and_motion": "O 65%, Si 34%"}, {"frequency_cm-1": 780, "symmetry": "Bg", "area_percent_of_strongest": 5, "kinetic_energy_and_motion": "Si 81%, O 19%; stretches Si–O"}, {"frequency_cm-1": 887, "symmetry": "Bg", "area_percent_of_strongest": 3, "kinetic_energy_and_motion": "O 83%, Si 16%; stretches Si–O"}, {"frequency_cm-1": 992, "symmetry": "Ag", "area_percent_of_strongest": 24, "kinetic_energy_and_motion": "O 63%, Si 36%; stretches Si–O"}, {"frequency_cm-1": 992, "symmetry": "Ag", "area_percent_of_strongest": 9, "kinetic_energy_and_motion": "O 76%, Si 24%; stretches Si–O"}, {"frequency_cm-1": 1033, "symmetry": "Bg", "area_percent_of_strongest": 1, "kinetic_energy_and_motion": "O 65%, Si 35%; stretches Si–O"}, {"frequency_cm-1": 1041, "symmetry": "Ag", "area_percent_of_strongest": 52, "kinetic_energy_and_motion": "O 71%, Si 29%; stretches Si–O"}, {"frequency_cm-1": 1085, "symmetry": "Bg", "area_percent_of_strongest": 1, "kinetic_energy_and_motion": "O 83%, Si 16%; stretches Si–O"}], "optical_modes_by_where_symmetry_allows_them": {"Raman": "14Ag + 16Bg", "infrared": "13Au + 14Bu"}, "mean_electronic_permittivity": 2.73}, "ground_state": {"method": "r²SCAN", "program": "dft", "energy_above_hull_meV_per_atom": 0, "magnetic_order": "none"}, "notes_on_the_results": {"notes": ["In the vibration at 698 cm⁻¹, with the largest move of an atom taken as 0.1 Å, the first-order changes of length include +0.01 to +0.08 Å for Si–O (1.59 to 1.64 Å long, and changing most at 1.64), −0.05 to −0.04 Å for Al–O (1.85 to 1.99 Å long, and changing most at 1.85) and −0.04 to −0.02 Å for Na–O (2.36 to 2.74 Å long, and changing most at 2.74).", "For the three strongest lines, the sites with at least 15% of the kinetic energy are: O3 (40%), Si (34%) and O1 (16%) in the Ag line at 698 cm⁻¹; O2 (70%) and O3 (17%) in the Ag line at 374 cm⁻¹; O2 (59%) and Si (29%) in the Ag line at 1041 cm⁻¹. An element's sites are numbered in the structure's order.", "A separate calculation of its harmonic spectrum, by frozen waves, found no imaginary mode at its own wavevectors.", "The remaining notes are on the crystal's structure and ground state.", "Learned potentials relaxed some other structures of this formula and put them higher, and DFT didn't calculate them, so one may still be lower."]}, "run_times": {"this_property": ["r²SCAN DFPT Γ-point phonons, permittivity and Born charges with their ground state (20 atoms, 48 k-points, further k-points of its own for the field's response): 67 s on 4 vCPUs (AMD EPYC 9R45).", "r²SCAN DFPT Raman tensors and χ⁽²⁾ with their ground state (20 atoms, 3×3×3 k-mesh, 4×4×4 k-mesh for the density and further k-points of its own for the field's response): 39 s on 16 vCPUs (Intel Xeon).", "Together these used 15 vCPU-minutes."]}}